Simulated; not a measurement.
{"formula": "Ba3SrCa4", "space_group": "Pmn2_1", "property": "orbital make-up of the electronic states", "method": {"name": "r²SCAN, with Löwdin's projections of the states", "program": "our DFT code", "known_error": "In our tests on 61 crystals, our DFT code and VASP agreed within 0.05 eV on a centre and 1 point on a share nine times in ten, but another choice of orbitals often changes a share by 10 to 60% of itself, and typically moves a centre by 0.1 eV, or by 0.3 for an early metal's d and 0.7 for a metal's p."}, "notes": ["Our DFT code projects the states on free atoms' orbitals, made orthogonal by Löwdin's method, and our own script averages over energy, so counts and shares are approximate.", "A shell's centre is the mean energy of the middle 80% of its filled states, over all its element's atoms, and its marks are the means around their 10% and 90% points. Its count includes its share of the bonds, so a formally empty shell has one too.", "Energies are from the Fermi level, and states are counted down to −17 eV. A shell may have gaps between its marks, so its centre is a mean and needn't be a level. Weight in a distant band can pull a mark far out, and the centre too.", "Densities of states are of both spins, and are converged to about 5%, except beside narrow peaks and in dips. Those at the Fermi level are averaged over about 0.1 eV, so beside a steep edge they take in its tail.", "The rest of the states lies in shells that aren't named, such as most elements' outer s, or in no orbital, as between the atoms. Most metals' empty p shells aren't projected on, so their neighbours' counts and shares take in part of that weight.", "The empty d shells of Ba, Sr and Ca are projected on for the shares, and not for the counts.", "The d shells of Ba, Sr and Ca are wide enough to take in part of the neighbours' states, so their weight at the Fermi level can be too high.", "These states are calculated without spin–orbit coupling, which would split Ba 5p."], "caution": "The crystal's structure or ground state is in some doubt; see the notes after the results.", "values": {"filled_shells": {"Ba 5p": {"electrons_per_atom": 6.0, "centre_eV": -14.51, "lower_mark_eV": -14.7, "upper_mark_eV": -14.4}}, "states_at_the_fermi_level_per_eV_per_atom": 0.4, "mean_states_per_eV_per_atom_in_ranges_from_the_fermi_level": {"−1.5 to 0 eV": 0.92, "−0.3 to 0 eV": 0.94, "0 to 0.3 eV": 0.82, "0 to 1.5 eV": 1.5}, "shares_at_the_fermi_level_percent": {"Ba 5d": 40, "Ca 3d": 29, "Sr 4d": 10, "the rest": 21}, "states_at_the_fermi_level_per_eV_per_atom_of_its_element": {"Ba 5d": 0.43, "Sr 4d": 0.33, "Ca 3d": 0.23}}, "structure": {"cell": {"a": 13.59, "b": 8.51, "c": 7.286}, "sites": [["Ba", "2a", 0, 0.131, 0], ["Ba", "4b", 0.2445, 0.1334, 0.3522], ["Sr", "2a", 0, 0.6188, 0.0194], ["Ca", "2a", 0, 0.3882, 0.5243], ["Ca", "2a", 0, 0.8623, 0.505], ["Ca", "4b", 0.244, 0.6179, 0.3496]], "relaxed_in": "r²SCAN", "starting_structure": "a calculated one from the Alexandria database"}, "ground_state": {"method": "r²SCAN", "program": "our DFT code", "energy_above_hull_meV_per_atom": 0, "magnetic_order": "ferromagnetic", "kind_of_order_is_decided_in_this_method": false}, "notes_on_the_results": {"notes": ["Within 1.5 eV of the Fermi level the density of states, per eV and atom and averaged over about 0.1 eV, is highest (2.09) at the upper end of that range. Within 1.5 eV of the Fermi level it is lowest (0.38) at +0.05 eV.", "The remaining notes are on the crystal's structure and ground state.", "DFT often gives a metal weak moments that the real one lacks, so this one's may not be real."]}, "run_times": {"this_property": ["Our DFT code, r²SCAN single point with density of states, 8 runs (16 atoms, 360-point k-mesh for the density of states, spin-polarised): from 11 min (60 k-points) to 36 min (224 k-points) on 16 vCPUs (AMD EPYC), summing to 2.9 h.", "Of these, the runs added for the analysis of the shells (methods run: r²SCAN) used 22 vCPU-hours.", "Of these, the runs added for the analysis of the Fermi level (methods run: r²SCAN) used 25 vCPU-hours.", "A calculation may also rest on runs that weren't added for it."]}}